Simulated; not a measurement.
{"molecule": "CO", "what": "How carbon monoxide ionises, takes up an electron and breaks into ions, in the gas", "formula": "CO", "about": "Each species is calculated as one molecule in vacuum, in its lowest form found. Molecules are chosen to fill series, and some have never been made.", "series": ["The ions of MO, in the gas", "The ions of C(O)Hₙ, in the gas", "The ions of COFₙ, in the gas", "The ions of COClₙ, in the gas", "The ions of COBrₙ, in the gas", "The ions of COIₙ, in the gas", "Ions by the loss of O from MO, in the gas", "Ions by the loss of O from C(O)Hₙ, in the gas", "Ions by the loss of O from COFₙ, in the gas", "Ions by the loss of O from COClₙ, in the gas", "Ions by the loss of O from COBrₙ, in the gas", "Ions by the loss of O from COIₙ, in the gas"], "method": {"program": "PySCF 2.15.1, with density fitting. Our own code converges most of its orbitals, by direct minimisation, moves the atoms, and does some of its sums in a faster order.", "structures": "Relaxed in ωB97X-D3(BJ) and def2-TZVP (def2-SVP on C and H past 12 atoms), with core potentials beyond Kr, and with diffuse s and p functions for an anion. Differences of its forces gave the harmonic vibrations. Hirshfeld's charges and spins rest on spherical, spin-restricted Hartree–Fock atoms in their ground configurations, with fractional fillings.", "search": "A neutral's shapes, conformers and spins were searched with the learned potential OrbMol-v2, and then with DFT. Each ion was relaxed in its likely spins, first in def2-SVP, from the neutral's structure, from forms that the potential proposed and, with up to 8 atoms, from stretched and bent ones. It's the lowest form that any start reached, even if its bonds changed. Other isomers weren't searched for, and may lie lower.", "energies": "Differences of single points on those structures, with all electrons and scalar relativity (X2C), in x2c-TZVPPall with diffuse s, p and d functions (on H, x2c-TZVPall with a diffuse s). Each electronic state is the lowest found in ωB97X-D3(BJ), and the other methods start from it. Open shells are unrestricted, and so is a singlet where that was found to lower it. The main method is ωB97M-V, whose VV10 term is added after convergence, and B2GP-PLYP is a double hybrid. Each species has the spin that is lowest in ωB97M-V, unless all three other functionals put another lower. PBE0, and r²SCAN more so, tend to spread a hole or an extra electron too widely, which makes such ions too stable. An anion counts only if it holds its electron, in ωB97M-V and at its own structure, since the energy of one that doesn't depends on the basis.", "CCSD(T)": "On BHandHLYP's determinant of the same state, in x2c-QZVPPall with diffuse s to f functions (on H, x2c-TZVPPall with diffuse s and p). The empty orbitals are cut to the natural ones with fillings over about 10⁻⁴, and MP2 adds the rest. The valence is correlated, with the outer core of groups 1 to 12 and the filled d shell of groups 13 and 14. It isn't extrapolated to a complete basis.", "shared_terms": "Every method's value includes the same spin–orbit shift, from two-component X2C with Boettger's screening, in a split-valence basis, with 30% exact and 70% non-collinear Slater exchange, whose spin part is scaled where a transition metal's spin would otherwise change. In tests that scaling itself lowered a state by up to 0.14 eV (2% of an ionisation energy), and which states had it isn't recorded. The shift can also miss much of a degenerate level's lowering, which matters most in small radicals of heavy metals. Adiabatic values and thresholds are for 0 K, with the same unscaled zero-point energies. Vertical ones have none. An affinity is positive where the anion lies below the neutral.", "neutrals_whose_search_was_refined_in_PBE0-D3(BJ)_in_dft": ["CO"]}, "checks_against_measurements": ["On 58 measured vertical ionisation energies of main-group molecules (all closed-shell, and mostly halides, hydrides and organics), ωB97M-V is off by a mean of 0.14 eV (1.3%), which passes the limit of 3% that was set beforehand, as do its trends. Its mean signed error is -0.7%, and its largest is 0.64 eV. Its differences between related molecules are 8% off, and 123 of the 123 that are clearly not zero have the right sign. The other methods' mean errors are PBE0-D3(BJ) 2.6% on 58, r²SCAN-D4 3.9% on 58, B2GP-PLYP-D3(BJ) 1.5% on 58, CCSD(T) 0.8% on 57.", "On 34 measured adiabatic ionisation energies of main-group molecules (mostly small hydrides, halides and alkyls, and none of Ga, In, Sn or Zn), ωB97M-V is off by a mean of 0.16 eV (1.6%), which passes the limit of 3% that was set beforehand, as do its trends. Its mean signed error is -1.5%, and its largest is 0.49 eV. Its differences between related molecules are 6% off, and 62 of the 63 that are clearly not zero have the right sign. The other methods' mean errors are PBE0-D3(BJ) 2.0% on 52, r²SCAN-D4 2.6% on 52, B2GP-PLYP-D3(BJ) 1.4% on 52, CCSD(T) 0.7% on 52. Cases that ωB97M-V was probably fitted to don't count for it.", "On 16 measured thresholds of dissociative ionisation (of halomethanes, three hydrides and three carbonyls), ωB97M-V is off by a mean of 0.25 eV (2.1%), which passes the limit of 3% that was set beforehand, as do its trends. It had no case like this one, so this counts as unchecked.", "Vertical affinities and the other thresholds have no check of their own."], "check_of_the_search": "120 of these molecules, of up to 25 atoms, were drawn at random and calculated again from other starts, with twice the search. Of 63 main-group ones, 59 kept their ionisation energies and adiabatic affinity within 0.05 eV (about 0.5% of an ionisation energy), and in 1 a value changed by over 0.2 eV or only one search found the ion. Of 57 with a transition metal, 54 kept their ionisation energies and adiabatic affinity within 0.05 eV (about 0.5% of an ionisation energy), and in none a value changed by over 0.2 eV or only one search found the ion.", "check_in_a_second_code": "Psi4 1.11 repeated ωB97M-V's single points for 56 small molecules drawn at random, from its own first guess and with no search for the electronic state. Of 99 adiabatic ionisation energies and affinities, 88 agree within 0.02 eV (about 0.2% of an ionisation energy, or 1% of an affinity), and 9 differ by over 0.1 eV. In 8 of those Psi4's total energies are the higher, as they would be if it stopped in a higher state. The median difference is 0.3 meV. ", "doubts": ["Some of these results are doubtful; see the notes after them."], "ionisation": {"vertical_ionisation_energy": {"eV": {"ωB97M-V": 14.23, "PBE0-D3(BJ)": 14.0, "r²SCAN-D4": 13.84, "B2GP-PLYP-D3(BJ)": 14.03, "CCSD(T)": 13.99}, "agreement": "They agree on its sign, and span 0.39 eV (3% of ωB97M-V's).", "of_which_eV": {"spin–orbit": 0.0}}, "adiabatic_ionisation_energy": {"eV": {"ωB97M-V": 14.21, "PBE0-D3(BJ)": 13.98, "r²SCAN-D4": 13.83, "B2GP-PLYP-D3(BJ)": 14.03, "CCSD(T)": 14.0}, "agreement": "They agree on its sign, and span 0.38 eV (3% of ωB97M-V's).", "of_which_eV": {"zero-point": 0.01, "spin–orbit": 0.0}}, "the_ion's_relaxation_from_the_neutral's_structure_in_ωB97M-V_eV": -0.02, "the_orbital_that_is_emptied_in_ωB97M-V": {"percent_on": {"C 2s": 56, "C 2p": 32, "O 2p": 8, "beyond the free atoms' filled and partly filled shells": 4}, "rms_radius_Å": 1.0, "without_that_electron_it_is_a": "doublet"}}, "attachment": {"notes": ["At the neutral's structure, CO⁻ isn't bound in these calculations, so no vertical affinity is given.", "No form of CO⁻ was found that holds its electron and lies less than 1 eV above CO, in ωB97X-D3(BJ) and without zero-point energy."]}, "breaking": {"a_threshold_is": "The least energy that an electron has to bring, for two parts at rest in their lowest forms. An ion can appear later than that, since no barrier or rate of breaking is calculated, and attachment happens only at the molecule's resonances, which aren't calculated either. A negative threshold means that the step gives out energy. To break a bond into neutrals or an ion pair, an electron usually has to excite the molecule first, which can take several eV more than the energy given. Only the breaks that are listed were calculated, and another, such as one within a ligand or the loss of H2 or HX, may need less.", "breaks": [{"parts": [{"species": "C", "name": "carbon atom", "spins": {"C": "triplet", "C⁺": "doublet", "C⁻": "quartet"}, "in_ωB97M-V_eV": {"adiabatic ionisation energy": 11.3, "adiabatic electron affinity": 1.32}}, {"species": "O", "name": "oxygen atom", "spins": {"O": "triplet", "O⁺": "quartet", "O⁻": "doublet"}, "in_ωB97M-V_eV": {"adiabatic ionisation energy": 13.79, "adiabatic electron affinity": 1.47}}], "thresholds": [{"bond dissociation energy at 0 K": "CO → C + O", "eV": {"ωB97M-V": 11.13, "PBE0-D3(BJ)": 10.92, "r²SCAN-D4": 10.92, "B2GP-PLYP-D3(BJ)": 10.94, "CCSD(T)": 11.0}, "agreement": "They agree on its sign, and span 0.21 eV (2% of ωB97M-V's).", "of_which_eV": {"zero-point": -0.14, "spin–orbit": 0.0}}, {"dissociative ionisation": "e⁻ + CO → C⁺ + O + 2 e⁻", "eV": {"ωB97M-V": 22.43, "PBE0-D3(BJ)": 22.43, "r²SCAN-D4": 22.58, "B2GP-PLYP-D3(BJ)": 22.26, "CCSD(T)": 22.2}, "agreement": "They agree on its sign, and span 0.38 eV (2% of ωB97M-V's).", "of_which_eV": {"zero-point": -0.14, "spin–orbit": 0.0}, "dissociation_energy_of_CO⁺_into_these_in_ωB97M-V_eV": 8.22}, {"dissociative ionisation": "e⁻ + CO → C + O⁺ + 2 e⁻", "eV": {"ωB97M-V": 24.91, "PBE0-D3(BJ)": 24.75, "r²SCAN-D4": 24.61, "B2GP-PLYP-D3(BJ)": 24.59, "CCSD(T)": 24.5}, "agreement": "They agree on its sign, and span 0.41 eV (2% of ωB97M-V's).", "of_which_eV": {"zero-point": -0.14, "spin–orbit": 0.0}, "dissociation_energy_of_CO⁺_into_these_in_ωB97M-V_eV": 10.7}, {"dissociative attachment": "e⁻ + CO → C⁻ + O", "eV": {"ωB97M-V": 9.8, "PBE0-D3(BJ)": 9.51, "r²SCAN-D4": 9.43, "B2GP-PLYP-D3(BJ)": 9.76, "CCSD(T)": 9.76}, "agreement": "They agree on its sign, and span 0.37 eV (4% of ωB97M-V's).", "of_which_eV": {"zero-point": -0.14, "spin–orbit": 0.0}}, {"dissociative attachment": "e⁻ + CO → C + O⁻", "eV": {"ωB97M-V": 9.66, "PBE0-D3(BJ)": 9.56, "r²SCAN-D4": 9.43, "B2GP-PLYP-D3(BJ)": 9.56, "CCSD(T)": 9.61}, "agreement": "They agree on its sign, and span 0.23 eV (2% of ωB97M-V's).", "of_which_eV": {"zero-point": -0.14, "spin–orbit": 0.0}}, {"ion pair": "e⁻ + CO → C⁺ + O⁻ + e⁻", "eV": {"ωB97M-V": 20.96, "PBE0-D3(BJ)": 21.07, "r²SCAN-D4": 21.09, "B2GP-PLYP-D3(BJ)": 20.89, "CCSD(T)": 20.81}, "agreement": "They agree on its sign, and span 0.28 eV (1% of ωB97M-V's).", "of_which_eV": {"zero-point": -0.14, "spin–orbit": 0.0}}]}], "notes": ["In ωB97M-V the lowest dissociative ionisation here is e⁻ + CO → C⁺ + O + 2 e⁻, at 22.43 eV. It's the lowest in the other methods too.", "In ωB97M-V the lowest dissociative attachment here is e⁻ + CO → C + O⁻, at 9.66 eV. Another is lower in PBE0-D3(BJ)."]}, "structures": [{"species": "CO", "spin": "singlet", "in_ωB97X-D3(BJ)": {"parts": [{"part": "C", "count": 1, "Hirshfeld_charge_e": 0.1}, {"part": "O", "count": 1, "distances_Å": {"C–O": 1.126}, "Hirshfeld_charge_e": -0.1}], "zero_point_energy_eV": 0.139, "harmonic_wavenumbers_cm⁻¹": "2240", "atoms_Å": "C 0.000 0.000 0.000; O -1.125 -0.028 -0.020"}}, {"species": "CO⁺", "spin": "doublet", "⟨S²⟩_in_ωB97M-V": 0.77, "starts_relaxed": {"by DFT": 4}, "in_ωB97X-D3(BJ)": {"parts": [{"part": "C", "count": 1, "Hirshfeld_charge_e": 0.8, "Hirshfeld_spin": 0.99}, {"part": "O", "count": 1, "distances_Å": {"C–O": 1.109}, "Hirshfeld_charge_e": 0.2, "Hirshfeld_spin": 0.01}], "zero_point_energy_eV": 0.144, "harmonic_wavenumbers_cm⁻¹": "2324", "atoms_Å": "C 0.000 0.000 0.000; O -1.109 0.006 -0.030"}}], "notes_on_the_results": {"doubts": ["ωB97M-V is 0.41 eV from CCSD(T) for e⁻ + CO → C + O⁺ + 2 e⁻, so the main value is unsure."]}, "run_times": ["ωB97X-D3(BJ) relaxations of a neutral species, with its vibrations, and its single points in four functionals and with spin–orbit coupling, and its ions at that structure, its Hartree–Fock orbitals and its dipole in small fields, in PySCF, 3 runs (1 to 2 atoms): 17 to 36 s each on 4 vCPUs (AMD EPYC).", "CCSD(T) in a quadruple-zeta basis, in PySCF, 8 runs (1 to 2 atoms): 5 to 11 s each on 4 vCPUs (AMD EPYC).", "ωB97X-D3(BJ) relaxations of a cation, with its vibrations, and its single points in four functionals and with spin–orbit coupling, in PySCF, 3 runs (1 to 2 atoms): 7 to 26 s each on 4 vCPUs (AMD EPYC).", "ωB97X-D3(BJ) relaxations of an anion, in PySCF (2 atoms): 14 s on 4 vCPUs (AMD EPYC).", "ωB97X-D3(BJ) relaxations of an anion, with its vibrations, and its single points in four functionals and with spin–orbit coupling, in PySCF, 2 runs (1 atoms): 10 to 12 s each on 4 vCPUs (AMD EPYC)."]}